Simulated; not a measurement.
{"title": "Al dissolved in TiSi", "series": ["Al in silicides, between the sites", "Al in silicides, on a metal's site", "Al in silicides, on a non-metal's site", "Guests in TiSi, between the sites", "Guests in TiSi, on the Si site", "Guests in TiSi, on the Ti site"], "method": "Plane-wave PAW DFT in our DFT code, in a neutral periodic cell of the ideal crystal, of fixed size, at 0 K, with no zero-point energy or spin–orbit coupling. The learned potential PET-MAD-S 1.6 proposed starting structures, and gives none of the values. r²SCAN relaxed them with quicker settings: a 2×2×2 k-mesh, a smearing of 0.2 eV, coarser grids, larger cores for a host's late metals, and plane waves that fade out around 390 eV. r²SCAN's energies are single points at those structures, on a 6×6×5 mesh (interpolated from a coarser one) with that cutoff at 390 eV and a search for lower electronic and magnetic states, and are extrapolated from a smearing of 0.1 eV to none. PBEsol, RPBE and optB86b-vdW gave single points on the coarse mesh, with spin only where r²SCAN has moments and with those structures stretched to each one's own lattice, and take r²SCAN's correction for the mesh.", "definitions": "A solution energy is that of putting one guest atom in the crystal, and is positive where that costs energy. The guest comes from face-centred cubic Al. A removed host atom goes to a reservoir at either of two limits. Each is where the host meets that pure element (hexagonal close-packed Ti; diamond-cubic Si) or, if that comes first, where the other element's vacancies cost nothing. Each method has its own limits, which are named as in r²SCAN. These are outer bounds, which ignore antisites, the host's other compounds and any that the guest would form. A relaxation volume is by how much the defect would swell the crystal at a fixed shape (which the bulk modulus also assumes), from the cell's pressure. The strain energy is roughly what that swelling would take off the solution energy, and hasn't been taken off. A route's highest saddle includes the making of any vacancy, and so is its activation energy in equilibrium, along its easiest direction. Routes and sites that aren't listed aren't compared, and may be lower.", "known_errors": "These solution energies haven't been checked against measurements. Interstitials' barriers in compounds haven't been checked against measurements. In compounds, activation energies were on average 51% off the measured ones, and 9 of 10 were too high. That misses our mark for the values. In tests, a final mesh 1.6 times as dense moved 9 solution energies by 0.03 eV on average (0.9% of their size, and 0.06 eV at most). Cells of twice the size moved 15 solution energies by 0.05 eV on average (1.4% of their size, and 0.19 eV at most). VASP in our DFT code's place moved 9 solution energies by 0.01 eV on average (0.3% of their size, and 0.03 eV at most).", "host": {"name": "TiSi", "structure": "FeB type", "space_group": "Pnma (62)", "r²SCAN lattice constants, Å": [6.507, 3.631, 4.99], "r²SCAN bulk modulus, GPa": 155, "supercell": "96 sites, at least 11.91 Å from their images", "formation energy, eV per atom": {"r²SCAN": -0.81, "PBEsol": -0.85, "RPBE": -0.74, "optB86b-vdW": -0.77}, "r²SCAN mean Bader charges, e": {"Ti": 1.26, "Si": -1.26}, "r²SCAN chemical potentials, in eV from the pure elements'": {"Ti-rich": {"Ti": 0.0, "Si": -1.61}, "Si-rich": {"Ti": -1.61, "Si": 0.0}}}, "sites": {"on the Ti site": {"solution energy, eV": {"against pure Ti": {"r²SCAN": 2.91, "PBEsol": 2.76, "RPBE": 2.67, "optB86b-vdW": 2.74}, "Ti-rich": {"r²SCAN": 2.91, "PBEsol": 2.76, "RPBE": 2.67, "optB86b-vdW": 2.74}, "Si-rich": {"r²SCAN": 1.3, "PBEsol": 1.05, "RPBE": 1.19, "optB86b-vdW": 1.19}}, "agreement": "r²SCAN, PBEsol, RPBE and optB86b-vdW put its value against pure Ti from 2.67 to 2.91 eV, a spread of 8% of r²SCAN's value.", "in r²SCAN": {"guest's nearest atoms' distances, Å": {"Si": [2.49, 2.59, 2.59, 2.64, 2.65, 2.81, 2.82], "Ti": [3.07, 3.07, 3.15, 3.16]}, "guest's Bader charge, e": 1.91, "guest's Bader volume, Å³": 6.8, "guest's moment, μB": 0.0, "relaxation volume, Å³": 0.9, "those distances in the perfect crystal, Å": {"Si": [2.56, 2.57, 2.57, 2.57, 2.57, 2.72, 2.76], "Ti": [3.19, 3.19, 3.23, 3.23, 3.23, 3.23]}, "guest's distance from the site, Å": 0.15, "largest move of a host atom, Å": 0.07, "strain energy of the fixed cell, eV": 0.0, "atoms around the guest (x y z from it, Å)": "Si -0.79 0.01 -2.36; Si -1.35 -1.82 1.25; Si -1.34 1.83 1.25; Si 1.92 -1.81 0.19; Si 1.91 1.82 0.19; Si 2.51 0.01 -1.26; Si -0.78 0.01 2.71; Ti -2.20 -1.80 -1.16; Ti -2.20 1.81 -1.16; Ti 1.05 -1.80 -2.37; Ti 1.05 1.82 -2.37; Ti 1.04 -1.81 2.60; Ti 1.04 1.82 2.60; Ti -3.18 0.01 1.34"}}, "on the Si site": {"solution energy, eV": {"against pure Si": {"r²SCAN": 0.88, "PBEsol": 1.08, "RPBE": 0.83, "optB86b-vdW": 0.89}, "Ti-rich": {"r²SCAN": -0.73, "PBEsol": -0.63, "RPBE": -0.65, "optB86b-vdW": -0.66}, "Si-rich": {"r²SCAN": 0.88, "PBEsol": 1.08, "RPBE": 0.83, "optB86b-vdW": 0.89}}, "agreement": "r²SCAN, PBEsol, RPBE and optB86b-vdW put its value against pure Si from 0.83 to 1.08 eV, a spread of 28% of r²SCAN's value.", "in r²SCAN": {"guest's nearest atoms' distances, Å": {"Si": [2.42, 2.42], "Ti": [2.6, 2.62, 2.62, 2.63, 2.63, 2.78, 2.82]}, "guest's Bader charge, e": 0.28, "guest's Bader volume, Å³": 13.6, "guest's moment, μB": 0.0, "relaxation volume, Å³": 3.9, "those distances in the perfect crystal, Å": {"Si": [2.39, 2.39], "Ti": [2.56, 2.57, 2.57, 2.57, 2.57, 2.72, 2.76]}, "guest's distance from the site, Å": 0.05, "largest move of a host atom, Å": 0.08, "strain energy of the fixed cell, eV": 0.01, "atoms around the guest (x y z from it, Å)": "Si -0.58 1.82 1.49; Si -0.58 -1.82 1.49; Ti 0.88 0.00 -2.45; Ti -1.46 -1.86 -1.11; Ti -1.46 1.86 -1.11; Ti 1.84 -1.87 0.14; Ti 1.84 1.87 0.14; Ti 0.85 0.00 2.65; Ti -2.43 0.00 1.43; Si 3.21 0.00 -1.00; Si -3.23 0.00 -0.99"}}, "added, as an interstitial": {"solution energy, eV": {"r²SCAN": 4.3, "PBEsol": 4.19, "RPBE": 3.97, "optB86b-vdW": 4.1}, "agreement": "r²SCAN, PBEsol, RPBE and optB86b-vdW put it from 3.97 to 4.30 eV, a spread of 8% of r²SCAN's value.", "in r²SCAN": {"form": "The guest is on a site of Si, 0.07 Å from its centre. An atom of Si (2.4 Å from the guest) lies off the sites, 2.33 Å from an atom of Ti.", "guest's nearest atoms' distances, Å": {"Si": [2.35, 2.43, 2.43], "Ti": [2.62, 2.62, 2.71, 2.73, 2.83, 2.86, 2.86]}, "guest's Bader charge, e": 1.04, "guest's Bader volume, Å³": 10.0, "guest's moment, μB": 0.0, "relaxation volume, Å³": 21.2, "atoms around the guest (x y z from it, Å)": "Si 1.19 0.00 -2.03; Si 0.64 -1.84 1.45; Si 0.64 1.84 1.45; Ti -1.83 1.86 0.08; Ti -1.83 -1.86 0.08; Ti -0.77 0.00 2.60; Ti -1.10 0.00 -2.50; Ti 2.48 0.00 1.38; Ti 1.58 -2.11 -1.09; Ti 1.58 2.11 -1.09; Si -3.24 0.00 -1.04", "strain energy of the fixed cell, eV": 0.15}}}, "compared": {"Ti-rich": {"lowest of these sites": {"r²SCAN": "Si site", "PBEsol": "Si site", "RPBE": "Si site", "optB86b-vdW": "Si site"}, "each route's highest saddle over the guest on its lowest site, eV": {"as an interstitial": {"r²SCAN": 7.28, "PBEsol": 7.03, "RPBE": 6.71, "optB86b-vdW": 6.88}, "by Si vacancies": {"r²SCAN": 4.3, "PBEsol": 4.22, "RPBE": 3.87, "optB86b-vdW": 4.08}}, "lowest of these routes": {"r²SCAN": "by Si vacancies", "PBEsol": "by Si vacancies", "RPBE": "by Si vacancies", "optB86b-vdW": "by Si vacancies"}}, "Si-rich": {"lowest of these sites": {"r²SCAN": "Si site", "PBEsol": "Ti site", "RPBE": "Si site", "optB86b-vdW": "Si site"}, "each route's highest saddle over the guest on its lowest site, eV": {"as an interstitial": {"r²SCAN": 5.67, "PBEsol": 5.34, "RPBE": 5.23, "optB86b-vdW": 5.33}, "by Si vacancies": {"r²SCAN": 5.91, "PBEsol": 5.95, "RPBE": 5.35, "optB86b-vdW": 5.63}}, "lowest of these routes": {"r²SCAN": "as an interstitial", "PBEsol": "as an interstitial", "RPBE": "as an interstitial", "optB86b-vdW": "as an interstitial"}}}, "run_times": ["r²SCAN relaxation of the perfect supercell, in our DFT code (96 atoms): 67 s on 16 vCPUs (AMD EPYC).", "r²SCAN single points at the full cutoff, on the fine mesh with a search for lower electronic states, and on the coarse mesh, in our DFT code, 9 runs (96 to 97 atoms): 22 to 28 s each on one H100.", "single points in PBEsol, RPBE, optB86b-vdW, in our DFT code, 4 runs (96 to 97 atoms): 13 to 29 s each on one H100.", "relaxations of a reference crystal or molecule in each functional, in our DFT code, 8 runs (1 to 8 atoms): 5 to 53 s each on 8 vCPUs (AMD EPYC, Intel Xeon).", "a search for single sites' forms with the learned potential PET-MAD-S 1.6, which only proposes structures, 2 runs (96 atoms): 48 to 61 s each on 4 vCPUs (Intel Xeon).", "r²SCAN relaxations of one site, in our DFT code, 2 runs (96 atoms): 48 to 49 s each on 8 vCPUs (AMD EPYC 9755).", "a search for forms and paths with the learned potential PET-MAD-S 1.6, which only proposes structures (97 atoms): 930 s on 8 vCPUs (Intel Xeon).", "a stretch of the search for the lowest path, which is many r²SCAN relaxations and elastic bands, in our DFT code (97 atoms): 225 s on one H100."]}